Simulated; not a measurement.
{"formula": "Ca2YAu", "space_group": "P4mm", "property": "relaxed structure and formation energy", "method": {"name": "r²SCAN", "program": "our DFT code", "known_error": "On alloys and other crystals with few anions or none in our tests, it missed measured formation enthalpies by 0.05 eV per atom and volumes by 1.5% on average. Its competing phases and elements may have used any of our builds. Put on one zero, their energies agreed within 0.13 meV per atom in nine of ten, but about one magnetic run in fifty ended in another state."}, "notes": ["A learned potential took the relaxation's first steps, and DFT finished it. No distortion of lower symmetry was looked for, except any that an order of spins or orbitals brings, so the crystal may be unstable against one.", "The values with spin–orbit coupling rest on a further run, with no atom moved and the spins started along c. All the others leave it out. In our tests on six compounds, our DFT code and VASP differed by 0.01 eV per atom on average in the coupling's effect on the formation energy.", "The hull is built from a list of measured and predicted phases of these elements, in the same method. Most of those were relaxed by a learned potential and then loosely by DFT, which in a few left the potential's cell as it was.", "In our tests the cohesive energies of 22 transition metals missed by 0.4 eV per atom on average, and a compound carries its elements' errors in proportion.", "The states at the Fermi level are averaged over about 0.1 eV.", "A label such as Ca1 counts that element's sites, in the structure's order.", "The formation energy is relative to fcc Ca, hcp Y (ferromagnetic in r²SCAN, unlike the real metal; the moments lower that metal by about 40 meV per Y atom) and fcc Au.", "Our list of phases has no other structure of this formula, so none was compared."], "caution": "Some of these results are doubtful; see the notes after them.", "structure": {"cell": {"a": 3.668, "c": 9.498}, "sites": [["Ca", "1a", 0, 0, 0], ["Ca", "1b", 0.5, 0.5, 0.3337], ["Y", "1a", 0, 0, 0.6402], ["Au", "1b", 0.5, 0.5, 0.7969]], "relaxed_in": "r²SCAN", "before_relaxation": {"source": "a calculated one from the Alexandria database", "space_group": "P4mm", "cell": {"a": 3.693, "c": 9.346}, "sites": [["Ca", "1a", 0, 0, 0], ["Ca", "1b", 0.5, 0.5, 0.3286], ["Y", "1a", 0, 0, 0.6323], ["Au", "1b", 0.5, 0.5, 0.7939]]}}, "values": {"formation_energy_eV_per_atom": -0.431, "energy_above_hull_meV_per_atom": 86, "cohesive_energy_eV_per_atom": 3.36, "band_gap_eV": 0.0, "states_at_fermi_level_per_eV_per_atom": 0.69, "unenhanced_sommerfeld_coefficient_mJ_per_K2_per_mol_of_atoms": 1.63, "density_g_per_cm3": 4.76, "volume_Å3_per_atom": 31.94, "magnetic_order": "ferromagnetic", "kind_of_order_is_decided_in_this_method": false, "net_moment_μB_per_formula_unit": 0.41, "formation_energy_with_spin_orbit_eV_per_atom": -0.443, "band_gap_with_spin_orbit_eV": 0.0, "states_at_fermi_level_with_spin_orbit_per_eV_per_atom": 0.72, "dimensions_of_bonding": 3, "is_polar": true, "nearest_neighbours_Å": {"Y–Au": 2.99, "Ca–Au": 3.23, "Ca–Ca": 3.67}, "neighbours": {"Ca1": "4 Au at 3.23 Å, 1 Y at 3.42 Å and 8 Ca (4 at 3.67 and 4 at 4.10 Å)", "Ca2": "8 Ca (4 at 3.67 and 4 at 4.10 Å) and 4 Y at 3.90 Å", "Y": "4 Au at 2.99 Å, 5 Ca (1 at 3.42 and 4 at 3.90 Å) and 4 Y at 3.67 Å", "Au": "4 Y at 2.99 Å and 4 Ca at 3.23 Å"}, "shortest_distances_of_other_pairs_Å": {"Au–Au": 3.67}, "lowest_mixture_of_other_formulas": [{"formula": "Ca5Au2", "space_group": "C2/c", "share_of_atoms": 0.438, "formation_energy_eV_per_atom": -0.573, "structure_is_from": "the Materials Project"}, {"formula": "Y2Au", "space_group": "Pnma", "share_of_atoms": 0.375, "formation_energy_eV_per_atom": -0.709, "structure_is_from": "the Materials Project"}, {"formula": "Ca", "share_of_atoms": 0.188}], "energy_above_that_mixture_meV_per_atom": 86}, "notes_on_the_results": {"notes": ["The magnetic order is undecided, since no order with opposed spins was tried. DFT often gives a metal weak moments that the real one lacks, so this one's may not be real."]}, "run_times": {"relaxation_and_ground_state": ["The learned potential PET-MAD, first guess at the structure, which DFT may not use (4 atoms): 14 s on 4 vCPUs (AMD EPYC).", "Our DFT code, r²SCAN single point, 4 runs (4 atoms): from 9 s (256 k-points, light settings) to 28 s (256 k-points, spin-polarised, light settings) on 4 vCPUs (Intel Xeon), summing to 87 s.", "Our DFT code, r²SCAN relaxation (4 atoms, 294 k-points, spin-polarised, 5 steps): 50 s on 4 vCPUs (Intel Xeon).", "Our DFT code, r²SCAN relaxation, 2 runs (4 atoms, 1,620 k-points): 18 s (4 steps) and 62 s (spin-polarised, 5 steps) on 16 vCPUs (Intel Xeon).", "Our DFT code, r²SCAN single point with band energies (4 atoms, 1,620 k-points, bands at 178 k-points, spin-polarised): 50 s on 16 vCPUs (Intel Xeon).", "Our DFT code, r²SCAN single point with density of states (4 atoms, 1,024 k-points, spin-polarised): 85 s on 4 vCPUs (Intel Xeon).", "Our DFT code, r²SCAN+SOC single point with density of states (4 atoms, 1,024 k-points): 85 s on 16 vCPUs (Intel Xeon).", "Together these used 73 vCPU-minutes."]}}